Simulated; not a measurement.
{"formula": "NdRe2", "space_group": "P6_3/mmc", "property": "orbital make-up of the electronic states", "method": {"name": "r²SCAN, with Löwdin's projections of the states", "program": "our DFT code", "known_error": "In our tests on 61 crystals, our DFT code and VASP agreed within 0.05 eV on a centre and 1 point on a share nine times in ten, but another choice of orbitals often changes a share by 10 to 60% of itself, and typically moves a centre by 0.1 eV, or by 0.3 for an early metal's d and 0.7 for a metal's p."}, "notes": ["Our DFT code projects the states on free atoms' orbitals, made orthogonal by Löwdin's method, and our own script averages over energy, so counts and shares are approximate.", "A shell's centre is the mean energy of the middle 80% of its filled states, over all its element's atoms, and its marks are the means around their 10% and 90% points. Its count includes its share of the bonds, so a formally empty shell has one too.", "Energies are from the Fermi level, and states are counted down to −12 eV, or −17 for Nd 5d. A shell may have gaps between its marks, so its centre is a mean and needn't be a level. Weight in a distant band can pull a mark far out, and the centre too.", "Densities of states are of both spins, and are converged to about 5%, except beside narrow peaks and in dips. Those at the Fermi level are averaged over about 0.1 eV, so beside a steep edge they take in its tail.", "The rest of the states lies in shells that aren't named, such as most elements' outer s, or in no orbital, as between the atoms. Most metals' empty p shells aren't projected on, so their neighbours' counts and shares take in part of that weight.", "The d shell of Nd is wide enough to take in part of the neighbours' states, so its weight in the filled states and at the Fermi level can be too high.", "These states are calculated without spin–orbit coupling, which would split Re 5d.", "The remaining notes are on the crystal's structure and ground state.", "Nd is calculated as trivalent, with its 4f electrons held in the core, so their moment and levels are left out. Its PAW file is pslibrary's, regenerated with an added f projector that was set by agreement with VASP.", "The ground state's values with spin–orbit coupling are our DFT code's without it, plus the changes that VASP finds in r²SCAN, since our DFT code can't add it with our PAW files that hold 4f electrons in the core."], "values": {"filled_shells": {"Nd 5d": {"electrons_per_atom": 2.4, "centre_eV": -2.41, "lower_mark_eV": -4.9, "upper_mark_eV": -0.6}, "Re 5d": {"electrons_per_atom": 5.9, "centre_eV": -2.59, "lower_mark_eV": -4.5, "upper_mark_eV": -0.8}}, "states_at_the_fermi_level_per_eV_per_atom": 0.75, "mean_states_per_eV_per_atom_in_ranges_from_the_fermi_level": {"−1.5 to 0 eV": 0.87, "−0.3 to 0 eV": 0.43, "0 to 0.3 eV": 1.06, "0 to 1.5 eV": 0.92}, "shares_at_the_fermi_level_percent": {"Re 5d": 76, "Nd 5d": 15, "the rest": 10}, "states_at_the_fermi_level_per_eV_per_atom_of_its_element": {"Nd 5d": 0.33, "Re 5d": 0.85}}, "structure": {"cell": {"a": 5.497, "c": 8.908}, "sites": [["Nd", "4f", "1/3", "2/3", 0.0622], ["Re", "2a", 0, 0, 0], ["Re", "6h", 0.8303, 0.6606, 0.25]], "relaxed_in": "r²SCAN", "starting_structure": "a calculated one from the Materials Project"}, "ground_state": {"method": "r²SCAN", "program": "our DFT code", "energy_above_hull_meV_per_atom": 21, "magnetic_order_without_4f_moments": "none"}, "notes_on_the_results": {"notes": ["Within 1.5 eV of the Fermi level the density of states, per eV and atom and averaged over about 0.1 eV, is highest (1.14) at +0.60 eV. It stays above half of that from −0.08 to +1.43 eV. Within 1.5 eV of the Fermi level it is lowest (0.40) at −0.20 eV."]}, "run_times": {"this_property": ["Our DFT code, r²SCAN single point with density of states (12 atoms, 256 k-points, 1,568-point k-mesh for the density of states): 22 s on 16 vCPUs (AMD EPYC)."]}}